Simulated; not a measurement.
{"formula": "C16H19NO3", "space_group": "P-1", "property": "band gap", "method": {"name": "HSE06, without phonons or spin–orbit coupling, but for the values that name the coupling", "program": "dft", "known_error": "In our tests on crystals of molecules or rare-gas atoms, HSE06's gap was 2 to 4.6 eV narrower than our G₀W₀'s and 3.8 narrower than one measured band gap, though 0.3 above one edge of absorption."}, "notes": ["HSE06's band edges were sought on its k-mesh, at points where the ground state's bands lie at or near their edges, and where its own levels pointed to a narrower gap. So a place that symmetry doesn't fix is usually taken from those bands, and is only rough.", "Coordinates of k are in the reciprocal axes of the conventional cell."], "structure": {"cell": {"a": 9.169, "b": 9.322, "c": 9.39, "alpha": 103.67, "beta": 116.3, "gamma": 99.12}, "sites": [["C", "2i", 0.0314, 0.1632, 0.1414], ["C", "2i", 0.0404, 0.2473, 0.04], ["C", "2i", 0.0938, 0.6958, 0.0409], ["C", "2i", 0.1099, 0.8626, 0.8374], ["C", "2i", 0.2011, 0.2139, 0.6279], ["C", "2i", 0.1965, 0.3431, 0.7563], ["C", "2i", 0.2205, 0.7072, 0.5698], ["C", "2i", 0.2184, 0.5772, 0.4357], ["C", "2i", 0.235, 0.7196, 0.019], ["C", "2i", 0.2415, 0.8016, 0.9145], ["C", "2i", 0.2938, 0.8491, 0.5379], ["C", "2i", 0.3518, 0.6294, 0.4181], ["C", "2i", 0.3736, 0.566, 0.7685], ["C", "2i", 0.3772, 0.7214, 0.741], ["C", "2i", 0.4445, 0.7948, 0.5401], ["C", "2i", 0.4692, 0.2145, 0.279], ["H", "2i", 0.0892, 0.6311, 0.1214], ["H", "2i", 0.0723, 0.3205, 0.7482], ["H", "2i", 0.1019, 0.6947, 0.5722], ["H", "2i", 0.1323, 0.1142, 0.2013], ["H", "2i", 0.1204, 0.9324, 0.7631], ["H", "2i", 0.1186, 0.2096, 0.4993], ["H", "2i", 0.1506, 0.2674, 0.0231], ["H", "2i", 0.1297, 0.4616, 0.3761], ["H", "2i", 0.1554, 0.1033, 0.638], ["H", "2i", 0.2068, 0.8555, 0.4156], ["H", "2i", 0.2965, 0.3634, 0.8847], ["H", "2i", 0.3305, 0.2282, 0.6502], ["H", "2i", 0.3389, 0.6746, 0.0815], ["H", "2i", 0.3351, 0.9592, 0.6386], ["H", "2i", 0.3948, 0.565, 0.3403], ["H", "2i", 0.3886, 0.2901, 0.2649], ["H", "2i", 0.3922, 0.1, 0.1831], ["H", "2i", 0.4153, 0.0394, 0.9079], ["H", "2i", 0.4698, 0.1338, 0.485], ["O", "2i", 0.2156, 0.4866, 0.7215], ["O", "2i", 0.4628, 0.1533, 0.9629], ["O", "2i", 0.4975, 0.5222, 0.8301], ["N", "2i", 0.3844, 0.8348, 0.8879]], "relaxed_in": "r²SCAN+rVV10", "starting_structure": "a measured one from the Crystallography Open Database"}, "values": {"band_gap_eV": 4.81, "gap_type": "indirect", "valence_top_at": "zone-boundary point k = (0.5, −0.5, 0)", "conduction_bottom_at": "near k = (0.03, 0.22, 0.02)", "least_direct_gap_eV": 4.86, "least_direct_gap_at": "near k = (0, 0.27, −0.02)", "band_gap_with_spin_orbit_eV": 4.81}, "ground_state": {"method": "r²SCAN+rVV10", "program": "dft", "energy_above_hull_meV_per_atom": 234, "band_gap_eV": 3.78, "magnetic_order": "none"}, "notes_on_the_results": {"notes": ["Spin–orbit coupling doesn't change the gap in r²SCAN on this structure, and so is taken not to change HSE06's."]}, "run_times": {"this_property": ["HSE06 single point with band energies (78 atoms, 8 k-points, bands at 6 k-points): 48 s on 32 vCPUs (Intel Xeon).", "r²SCAN single point, 2 runs (78 atoms): 10 s (3×3×3 k-mesh) and 22 s (4×4×4 k-mesh) on 16 vCPUs (AMD EPYC).", "r²SCAN single point with band energies, 3 runs (78 atoms, 3×3×3 k-mesh): from 13 s (bands at 15 k-points) to 36 s (bands at 97 k-points) on 16 vCPUs (AMD EPYC), summing to 67 s.", "r²SCAN+SOC single point with band energies (78 atoms, 3×3×3 k-mesh, with a search for the band edges over many further k-points): 30 s on 16 vCPUs (AMD EPYC).", "Together these used 60 vCPU-minutes.", "Of these, the runs added for a study of the band edges with spin–orbit coupling (methods run: r²SCAN, r²SCAN+SOC) used 34 vCPU-minutes.", "A calculation may also rest on runs that weren't added for it."]}}